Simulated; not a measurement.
{"formula": "CaFeF6", "space_group": "P-1", "property": "infrared spectrum", "method": {"name": "r²SCAN+U (U = 2.5 eV on Fe), from the harmonic vibrations at Γ and the Born charges, with those charges from Berry phases, and with the electronic permittivity in HSE06", "program": "dft", "known_error": "In our tests of r²SCAN on 200 measured infrared and Raman lines of 41 crystals, half of the frequencies were within 1.6% and nine in ten within 7%, soft ones worst, but no intensity was compared with a measurement; none of those tests was on a magnet."}, "notes": ["In our tests HSE06's electronic permittivity was 5% below the measured one in MnO, and 7 to 25% below PBEsol+U's in four oxides.", "By symmetry, the optical modes are 9Ag, seen in Raman spectra alone; and 12Au, seen in infrared spectra alone.", "Only a few kinds of bond are examined in naming a mode's motion, so it may also stretch others.", "The lines are at their harmonic, transverse frequencies. Stability away from Γ wasn't calculated. Intensities are areas, averaged over directions and for a mole of the formula as it's written. A relative one has the largest as 100, and is null where symmetry forbids the line. Only the main shares of the kinetic energy are given.", "The remaining notes are on the crystal's structure and ground state.", "In our tests on five chlorides and bromides, the gap in r²SCAN with a U was up to 1.5 eV too narrow. We have tested no fluoride, whose gap may be several eV too narrow.", "r²SCAN+U can choose the wrong magnetic order, or give one to a crystal that really has none.", "With a U, an order of the d orbitals can distort a crystal far more than it really does."], "caution": "Some of these results are doubtful; see the notes after them.", "values": {"infrared_active_lines": 12, "strongest_line_cm-1": 480, "its_intensity_km_per_mol": 658, "total_intensity_km_per_mol": 2586, "highest_polar_longitudinal_frequency_cm-1": 721, "lines": [{"frequency_cm-1": 105, "symmetry": "Ag", "relative_intensity": null, "raman_active": true, "kinetic_energy": "F 100%", "motion": "turns FeF₆ groups"}, {"frequency_cm-1": 110, "symmetry": "Ag", "relative_intensity": null, "raman_active": true, "kinetic_energy": "F 100%", "motion": "turns FeF₆ groups"}, {"frequency_cm-1": 128, "symmetry": "Au", "relative_intensity": 22, "raman_active": false, "kinetic_energy": "F 56%, Ca 44%"}, {"frequency_cm-1": 155, "symmetry": "Au", "relative_intensity": 13, "raman_active": false, "kinetic_energy": "F 79%, Ca 20%", "motion": "bends FeF₆ groups"}, {"frequency_cm-1": 169, "symmetry": "Ag", "relative_intensity": null, "raman_active": true, "kinetic_energy": "F 100%", "motion": "turns FeF₆ groups"}, {"frequency_cm-1": 172, "symmetry": "Au", "relative_intensity": 3, "raman_active": false, "kinetic_energy": "F 73%, Ca 24%", "motion": "bends FeF₆ groups"}, {"frequency_cm-1": 191, "symmetry": "Ag", "relative_intensity": null, "raman_active": true, "kinetic_energy": "F 100%", "motion": "stretches Fe–F antisymmetrically"}, {"frequency_cm-1": 199, "symmetry": "Au", "relative_intensity": 20, "raman_active": false, "kinetic_energy": "F 59%, Ca 34%", "motion": "bends FeF₆ groups"}, {"frequency_cm-1": 225, "symmetry": "Au", "relative_intensity": 14, "raman_active": false, "kinetic_energy": "F 45%, Ca 41%"}, {"frequency_cm-1": 263, "symmetry": "Au", "relative_intensity": 27, "raman_active": false, "kinetic_energy": "F 73%, Ca 20%", "motion": "bends FeF₆ groups"}, {"frequency_cm-1": 271, "symmetry": "Ag", "relative_intensity": null, "raman_active": true, "kinetic_energy": "F 100%", "motion": "bends FeF₆ groups"}, {"frequency_cm-1": 297, "symmetry": "Ag", "relative_intensity": null, "raman_active": true, "kinetic_energy": "F 100%", "motion": "bends FeF₆ groups"}, {"frequency_cm-1": 306, "symmetry": "Ag", "relative_intensity": null, "raman_active": true, "kinetic_energy": "F 100%", "motion": "bends FeF₆ groups"}, {"frequency_cm-1": 307, "symmetry": "Au", "relative_intensity": 11, "raman_active": false, "kinetic_energy": "F 66%, Fe 18%, Ca 15%", "motion": "bends FeF₆ groups"}, {"frequency_cm-1": 336, "symmetry": "Au", "relative_intensity": 14, "raman_active": false, "kinetic_energy": "F 50%, Fe 26%, Ca 24%", "motion": "bends FeF₆ groups"}, {"frequency_cm-1": 351, "symmetry": "Au", "relative_intensity": 10, "raman_active": false, "kinetic_energy": "F 45%, Fe 35%, Ca 20%", "motion": "bends FeF₆ groups"}, {"frequency_cm-1": 480, "symmetry": "Au", "relative_intensity": 100, "raman_active": false, "kinetic_energy": "F 69%, Fe 30%", "motion": "stretches Fe–F antisymmetrically"}, {"frequency_cm-1": 494, "symmetry": "Ag", "relative_intensity": null, "raman_active": true, "kinetic_energy": "F 100%", "motion": "stretches Fe–F antisymmetrically"}, {"frequency_cm-1": 548, "symmetry": "Au", "relative_intensity": 88, "raman_active": false, "kinetic_energy": "F 63%, Fe 37%", "motion": "stretches Fe–F antisymmetrically"}, {"frequency_cm-1": 584, "symmetry": "Ag", "relative_intensity": null, "raman_active": true, "kinetic_energy": "F 100%", "motion": "stretches Fe–F symmetrically"}, {"frequency_cm-1": 651, "symmetry": "Au", "relative_intensity": 71, "raman_active": false, "kinetic_energy": "F 59%, Fe 41%", "motion": "stretches Fe–F antisymmetrically"}]}, "structure": {"cell": {"a": 4.872, "b": 5.281, "c": 5.384, "alpha": 66.87, "beta": 67.22, "gamma": 63.71}, "sites": [["Ca", "1a", 0, 0, 0], ["Fe", "1h", 0.5, 0.5, 0.5], ["F", "2i", 0.1433, 0.7197, 0.7141], ["F", "2i", 0.2763, 0.5595, 0.2782], ["F", "2i", 0.4076, 0.1536, 0.7355]], "relaxed_in": "r²SCAN+U (U = 2.5 eV on Fe)", "starting_structure": "a calculated one from the Materials Project"}, "ground_state": {"method": "r²SCAN+U", "program": "dft", "energy_above_hull_meV_per_atom": 30, "magnetic_order": "ferromagnetic", "kind_of_order_is_decided_in_this_method": false}, "notes_on_the_results": {"notes": ["The second strongest line, at 548 cm⁻¹, is 88% as strong as the strongest, so a small error could make them change places.", "The Born charges, as means over directions and each element's atoms, are 2.73 for Ca, 3.45 for Fe and −1.03 for F. A line's dipole needn't follow from the mean Born charges, since their principal values run from −2.10 to −0.37 for F.", "The remaining notes are on the crystal's structure and ground state.", "The crystal's relaxation began in space group R-3 with 8 atoms in the primitive cell, and didn't keep that symmetry.", "The crystal lies 30 meV per atom above another structure of this formula, one from our own calculations in space group C2/c.", "The magnetic order is undecided, since the lowest states are too close to rank with confidence."]}, "run_times": {"this_property": ["r²SCAN+U finite-difference Γ-point phonons with their ground state (8 atoms, 392 k-points, spin-polarised): 7.4 min on 16 vCPUs (Intel Xeon).", "r²SCAN+U single point with Berry-phase polarisation, 25 runs (8 atoms, 392 k-points, spin-polarised): 12 to 52 s each on 16 vCPUs, summing to 10 min.", "HSE06 single point (8 atoms, 80 k-points, spin-polarised): 66 s on 16 vCPUs (AMD EPYC).", "HSE06 DFPT permittivity and Born charges with their ground state (8 atoms, 80 k-points, further k-points of its own for the field's response, spin-polarised): 9.3 min on 16 vCPUs (Intel Xeon).", "Together these used 7.4 vCPU-hours."]}}